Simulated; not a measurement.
{"formula": "SrSiO3", "space_group": "P2_1/c", "property": "quasiparticle band gap", "method": {"name": "G₀W₀ from r²SCAN, without phonons or spin–orbit coupling, but for the values that name the coupling", "program": "dft", "known_error": "In our tests on 11 crystals to which it gave over 7 eV, G₀W₀ from r²SCAN missed the measured band gap by 0.45 eV on average and by up to 0.9, and was too wide in all five oxides and too narrow in three of four fluorides."}, "notes": ["For the gap with spin–orbit coupling, each band edge is moved as the coupling moves it in r²SCAN.", "Excitons absorb light below this gap: by some tens of meV in a covalent semiconductor, by up to several tenths of an eV in an oxide, and by 1 to 4 eV where molecular ions or separate groups, such as NO₂⁻ or VO₄³⁻, hold them.", "The DFT code gives the quasiparticle levels, and our own scripts extrapolate them in plane waves and k-points and interpolate them onto a denser mesh of k-points.", "Coordinates of k are in the reciprocal axes of the conventional cell.", "The remaining notes are on the crystal's structure and ground state.", "The measured crystal that matches it was made under high pressure, and may be only metastable at normal pressure.", "A real form can lie above another if it is made at high pressure or temperature. DFT can also misrank two forms, as r²SCAN puts rutile above anatase, and hcp Co above bcc."], "caution": "Some of these results are doubtful; see the notes after them.", "values": {"band_gap_eV": 7.85, "gap_type": "indirect, but nearly direct", "valence_top_at": "zone-boundary point k = (0.5, 0, 0)", "conduction_bottom_at": "Γ", "least_direct_gap_eV": 7.86, "least_direct_gap_at": "Γ", "numerical_error_eV": 0.09, "quasiparticle_weight_at_valence_top": 0.8, "quasiparticle_weight_at_conduction_bottom": 0.87, "gap_between_the_same_states_in_r²SCAN_eV": 5.48, "gap_between_the_same_states_with_bare_exchange_eV": 15.0, "band_gap_with_spin_orbit_eV": 7.85, "least_direct_gap_with_spin_orbit_eV": 7.86}, "structure": {"cell": {"a": 7.476, "b": 6.079, "c": 13.487, "beta": 117}, "sites": [["Sr", "4e", 0.2151, 0.0994, 0.1256], ["Sr", "4e", 0.2565, 0.5907, 0.3404], ["Si", "4e", 0.1586, 0.0881, 0.4081], ["Si", "4e", 0.4505, 0.6498, 0.1183], ["O", "4e", 0.0122, 0.6163, 0.8529], ["O", "4e", 0.0564, 0.176, 0.8997], ["O", "4e", 0.3072, 0.0898, 0.3441], ["O", "4e", 0.318, 0.0596, 0.5422], ["O", "4e", 0.3979, 0.629, 0.5471], ["O", "4e", 0.4333, 0.6737, 0.2312]], "relaxed_in": "r²SCAN", "starting_structure": "a measured one from the Crystallography Open Database"}, "ground_state": {"method": "r²SCAN", "program": "dft", "energy_above_hull_meV_per_atom": 26, "band_gap_eV": 5.48, "magnetic_order": "none"}, "notes_on_the_results": {"notes": ["Those differ slightly, which adds to the error of any difference between the runs, and can by itself fail a check.", "Other k-points, in another valley or along a flat band, lie so near an edge in energy that whether the gap is direct is too close to tell. Taken at face value, the valence band is 0.01 eV lower at Γ than at the zone-boundary point k = (0.5, 0, 0).", "On 12 k-points, with the screening and the empty bands cut off at 100 eV, G₀W₀'s gap is an unconverged 7.27 eV. Extrapolating the mesh, from 4 and 12 points, changes that by 0.00 eV. Extrapolating the basis, by runs with harder PAW files and cutoffs of up to 260 eV on a coarser mesh, and by a remainder that is fitted to higher cutoffs in small cells, changes it by +0.58 eV. The numerical error is about ±0.09 eV, mostly from the basis.", "Leaving out phonons usually makes so wide a gap wider than the real one, but G₀W₀ itself can fall short here, and the two errors then partly cancel: against measured gaps with the phonons' narrowing removed, G₀W₀ from r²SCAN was 0.3 eV too narrow in MgO and 0.9 in LiF.", "Spin–orbit coupling changes r²SCAN's gap by under 0.02 eV.", "The remaining notes are on the crystal's structure and ground state.", "The crystal lies 26 meV per atom above another structure of this formula, a measured one (COD 2006166) in space group C2/c."]}, "run_times": {"this_property": ["G₀W₀@r²SCAN quasiparticle energies with their ground state (40 atoms, 4 k-points, 1,368 bands, 100 eV screening cutoff): 19 s on 16 vCPUs (AMD EPYC).", "G₀W₀@r²SCAN quasiparticle energies with their ground state (40 atoms, 12 k-points, 1,368 bands, 100 eV screening cutoff): 56 s on 60 vCPUs (AMD EPYC).", "G₀W₀@r²SCAN quasiparticle energies with their ground state (40 atoms, 2 k-points, 1,368 bands, 100 eV screening cutoff): 40 s on 4 vCPUs (AMD EPYC).", "G₀W₀@r²SCAN quasiparticle energies with their ground state, 2 runs (40 atoms, 2 k-points): 3.0 min (1,462 bands, 105 eV screening cutoff) and 34 min (2,757 bands, 165 eV screening cutoff) on 16 vCPUs.", "G₀W₀@r²SCAN quasiparticle energies with their ground state (40 atoms, 2 k-points, 5,328 bands, 260 eV screening cutoff): 25 min on 60 vCPUs (Intel Xeon).", "r²SCAN single point with band energies (40 atoms, 18 k-points, bands at 4 k-points): 13 s on 4 vCPUs (AMD EPYC 9R45).", "r²SCAN+SOC single point with band energies (40 atoms, 18 k-points, with a search for the band edges over many further k-points): 5 s on one H100 GPU.", "Together these used 36 vCPU-hours and 5 s of an H100."]}}